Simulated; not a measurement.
{"formula": "La3Al4Ge2", "space_group": "C2/m", "property": "optical response and colour of a metal", "method": {"name": "r²SCAN", "program": "dft", "known_error": "In our tests on 21 metals, its reflectance near 633 nm missed the measured one by 4 percentage points in the median, but by 19 to 28 in copper, TiN and AuAl₂, and in an earlier test by 38 in VN."}, "notes": ["The spectrum is that of independent particles, without local fields or spin–orbit coupling. The free electrons' damping isn't calculated, but taken as 0.1 eV. The transitions between bands are smeared by 0.1 eV, and their lifetimes, which would smooth peaks and dips, are left out.", "A reflectance is a flat surface's at normal incidence, and the colour is that of its mirror reflection in daylight. They and ε are means over polarisations. The film is free-standing and has that mean ε, and the sunlight is AM1.5G. The sphere is far smaller than the wavelength, and a value for a range is a mean over photon energy. The dip is the lowest clear local minimum from 390 to 750 nm, and its place is only rough.", "r²SCAN misplaces the f levels of La, so the transitions from or to them are unreliable.", "The lowest plasmon is taken as the first energy at which ε₁ rises through zero with an ε₂ under 2, or under 5 if that zero is sharp. The strongest peak of energy loss can lie far higher. Over 8 eV ε₁ often grazes zero, so the plasmon can be many eV wide, and another zero could have counted. Its energy hasn't been tested against measurement."], "structure": {"cell": {"a": 11.689, "b": 4.332, "c": 8.749, "beta": 99.17}, "sites": [["La", "2a", 0, 0, 0], ["La", "4i", 0.3326, 0, 0.3348], ["Al", "4i", 0.0501, 0, 0.3829], ["Al", "4i", 0.274, 0, 0.94], ["Ge", "4i", 0.3868, 0, 0.7205]], "relaxed_in": "r²SCAN", "starting_structure": "a calculated one from the Alexandria database"}, "values": {"unscreened_plasma_energy_of_free_electrons_eV": 3.17, "least_unscreened_plasma_energy_over_polarisations_eV": 2.55, "polarisation_of_plasmon_and_onset": "in the direction in which the crystal conducts best", "lowest_plasmon_eV": 13.22, "interband_onset_eV": null, "reflectance_percent": {"450 nm": 45, "550 nm": 46, "633 nm": 52, "650 nm": 53}, "permittivity_at_633_nm": {"ε1": -0.65, "ε2": 17}, "dip_in_reflectance": {"wavelength_nm": 480, "reflectance_percent": 43}, "interband_ε2": {"0.5 eV": 14, "0.75 eV": 20, "1 eV": 27, "1.25 eV": 31, "1.5 eV": 30, "2 eV": 16, "3 eV": 16, "5 eV": 8.5}, "plasmonic_quality_−ε1/ε2_at_633_nm": 0.04, "colour_CIELAB": {"L*": 74, "a*": 3, "b*": 3, "C*": 4}, "sunlight_absorbed_by_an_opaque_piece_percent": 47, "daylight_through_a_10_nm_film_percent": 30, "width_of_hyperbolic_range_eV": 0.0, "absorption_of_a_small_sphere_in_water_um2_per_um3": {"400 to 700 nm": 15, "700 to 1350 nm": 4.5}, "mean_interband_ε2_from_800_to_2500_nm": 25}, "ground_state": {"method": "r²SCAN", "program": "dft", "energy_above_hull_meV_per_atom": 7, "magnetic_order": "none"}, "notes_on_the_results": {"notes": ["The free electrons' plasma energy is 3.17 eV (3.4 along b, 3.4 at 32° from c and 2.5 at 41° from a). The plasmon is given for light polarised in the direction in which the crystal conducts best. That polarisation's ε₁ first rises through zero at 0.60 eV, but with an ε₂ of 19 that is too damped to count as a plasmon. The lowest zero that is sharp, or has little loss, is the plasmon at 13.22 eV.", "Up to 8 eV, the mean ε₂ of the transitions between bands has a local peak of 32 at 1.4 eV. For light polarised in the direction in which the crystal conducts best, the ε₂ of the transitions between bands is already over 1 at 0.3 eV, the lowest energy that is looked at, so no onset is given. A clear window, in which it stays under 1 just above the plasmon, is looked for only where the plasmon lies under 5 eV.", "At 633 nm, by axis, ε is −2.1 + 15i at 49° from c, −0.14 + 19i at 40° from a and 0.27 + 16i along b. Depending on the polarisation, the reflectance runs from 50 to 53%, a contrast of 3 points.", "The absorption of a small sphere of it in water has no strong, clear peak between 0.5 and 5 eV, but rises to 61 μm² per μm³ by 5 eV. The sphere's plasmon needs ε₁ near −3.5 and a small ε₂.", "From 3.14 eV to 4.48 eV, ε₁ is negative for one polarisation and positive for another, and that is the widest of several such stretches. But to count as hyperbolic it has to be larger in size than ε₂ in both, and no such range is 0.05 eV wide. Within that stretch it comes nearest at 3.36 eV, where ε is −3.6 + 16i along b and 2.7 + 11i at 42° from a."]}, "run_times": {"this_property": ["r²SCAN single point with independent-particle optics (9 atoms, 300 k-points, 134 bands, k·p interpolation between the k-points): 2.4 min on 4 vCPUs (AMD EPYC)."]}}